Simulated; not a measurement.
{"formula": "BaSr3Pd", "space_group": "Cmc2_1", "property": "orbital make-up of the electronic states", "method": {"name": "r²SCAN+rVV10, with Löwdin's projections of the states", "program": "our DFT code", "known_error": "In our tests on 61 crystals, our DFT code and VASP agreed within 0.05 eV on a centre and 1 point on a share nine times in ten, but another choice of orbitals often changes a share by 10 to 60% of itself, and typically moves a centre by 0.1 eV, or by 0.3 for an early metal's d and 0.7 for a metal's p."}, "notes": ["Our DFT code projects the states on free atoms' orbitals, made orthogonal by Löwdin's method, and our own script averages over energy, so counts and shares are approximate."], "caution": "Some of these results are doubtful; see the notes after them.", "values": {"filled_shells": null, "shares_at_the_fermi_level_percent": null}, "structure": {"cell": {"a": 8.618, "b": 15.171, "c": 7.2}, "sites": [["Ba", "4a", 0, 0.0843, 0], ["Sr", "4a", 0, 0.4156, 0.4681], ["Sr", "8b", 0.2473, 0.3287, 0.9849], ["Pd", "4a", 0, 0.2503, 0.2389]], "relaxed_in": "r²SCAN+rVV10", "starting_structure": "a calculated one from the Open Quantum Materials Database"}, "ground_state": {"method": "r²SCAN+rVV10", "program": "our DFT code", "energy_above_hull_meV_per_atom": 5, "magnetic_order": "ferromagnetic", "kind_of_order_is_decided_in_this_method": false}, "notes_on_the_results": {"notes": ["A run for this analysis departs from the ground state's: a moment differs by 0.20 μB. So one of the two isn't converged, or they are in different states. For that reason its figures, which follow, don't count as the crystal's values. Filled states per atom, of the shells that this analysis covers, with their centre, and in brackets their mean energies around the 10% and the 90% mark: Ba 5p, 6.0 electrons at −14.58 eV (−14.67 to −14.51); Pd 4d, 9.7 electrons at −3.10 eV (−3.20 to −2.99). Energies are from the Fermi level, and states are counted down to −12 eV, or −17 for Ba 5p. A shell may have gaps between its marks, and a little weight in a distant band can pull either one far out.", "A run for this analysis departs from the ground state's: a moment differs by 0.20 μB. So one of the two isn't converged, or they are in different states. For that reason its figures, which follow, don't count as the crystal's values. States at the Fermi level, per eV and per atom of each element: Ba 5d 1.002, Sr 4d 0.525 and Pd 4d 0.039. So the states there are 30% Ba 5d, 47% Sr 4d, 1% Pd 4d and 21% in other orbitals. The d shells of Ba and Sr are wide enough to take in part of their neighbours' states, so their shares can be too high. All the states, of both spins, per eV and atom: 0.664 at the Fermi level. Below it they average 0.546 over 0.3 eV and 0.658 over 1.5 eV, and above it 0.998 and 1.333. Within 1.5 eV of the Fermi level, and averaged over about 0.1 eV, that density is highest (1.67) at the upper end of that range. It is lowest (0.52) at −1.30 eV.", "The remaining notes are on the crystal's structure and ground state.", "The magnetic order is undecided, since no order with opposed spins was tried. DFT often gives a metal weak moments that the real one lacks, so this one's may not be real."]}, "run_times": {"this_property": ["Our DFT code, r²SCAN+rVV10 single point with density of states, 4 runs (10 atoms, 9×9×9 k-mesh for the density of states, spin-polarised): from 3.1 min (5×5×5 k-mesh) to 24 min (392 k-points) on 16 vCPUs, summing to 50 min.", "Of these, the runs added for the analysis of the shells (methods run: r²SCAN+rVV10) used 8.6 vCPU-hours.", "Of these, the runs added for the analysis of the Fermi level (methods run: r²SCAN+rVV10) used 4.8 vCPU-hours.", "A calculation may also rest on runs that weren't added for it."]}}